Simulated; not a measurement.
{"formula": "MgCd2Te3", "space_group": "Cc", "property": "point defect", "of": {"defect": "interstitial H"}, "method": {"name": "r²SCAN+rVV10 supercell at one k-point, searched from several starting structures in PBEsol, corrected for its size, and set against HSE06's band edges", "program": "VASP 6.6.1, with our DFT code for the band edges and the permittivity, and pydefect 0.10.1 for the correction", "known_error": "Hydrogen's levels were 0.07 eV from measured ones on average in eight semiconductors; formation energies were 0.5 eV off for Schottky and Frenkel pairs, nearly all in halides, and a like calculation of neutral oxygen vacancies was 0.8 eV off."}, "notes": ["Charges from +1 to −1 were calculated, in a supercell of 48 atoms whose images lie 12.1 Å apart. There, at one mean-value k-point, away from Γ, VASP relaxed eleven defect structures with PBEsol, and then, with r²SCAN+rVV10, the best at each charge that the defect held. A relaxation stops, often at its first step in the second functional, once it is predicted to gain under 4 meV more in the first or 8 meV in the second, and that gain is counted. One that runs out of steps may have up to 50 meV left. The size correction (after Kumagai and Oba) uses a static permittivity of 9.1 to 9.2 by axis.", "H₂ is taken as no richer than at 1000 K and 1 bar, and all else is at 0 K.", "Only its likeliest places were calculated, so a lower one may have been missed. Only the nearest neighbours are listed, so longer bonds may be left out.", "The remaining notes are on the crystal's structure and ground state.", "The gap in r²SCAN+rVV10 is typically 20 to 30% too narrow, by our tests.", "With spin–orbit coupling a gap in r²SCAN+rVV10 is usually too narrow, so it needn't be nearer the real one than the gap without."], "values": {"host_band_gap_eV": 2.15, "stable_charges": [1, -1], "transition_levels": [{"charges": "+1/-1", "above_valence_band_eV": 1.09, "below_conduction_band_eV": 1.06}], "formation_energy_with_fermi_level_at_valence_band_top_eV": {"+1": 1.03, "-1": 3.21}, "formation_energy_with_fermi_level_in_mid_gap_eV": 2.1, "growth_for_these_energies": {"favours_the_defect": "most", "chemical_potentials_from_elements_at_0_K_eV": {"H": -0.71}, "in_equilibrium_with": ["H₂ gas at 1000 K and 1 bar"]}}, "structure": {"cell": {"a": 7.946, "b": 13.766, "c": 7.953, "beta": 109.47}, "sites": [["Mg", "4a", 0, 0.0829, 0], ["Cd", "4a", 0.0007, 0.2493, 0.5018], ["Cd", "4a", 0.0013, 0.4166, 0.0012], ["Te", "4a", 0.3715, 0.0836, 0.1244], ["Te", "4a", 0.3776, 0.2522, 0.6251], ["Te", "4a", 0.3784, 0.4189, 0.1291]], "relaxed_in": "r²SCAN+rVV10", "starting_structure": "a calculated one from the Alexandria database"}, "ground_state": {"method": "r²SCAN+rVV10", "program": "our DFT code", "energy_above_hull_meV_per_atom": 2, "magnetic_order": "none"}, "notes_on_the_results": {"notes": ["Aligned by the mean electrostatic potential, HSE06's valence-band top lies 0.24 eV below r²SCAN+rVV10's, and its conduction-band bottom 0.13 eV above r²SCAN+rVV10's, whose gap is 1.78 eV with the supercell's settings. These values leave out spin–orbit coupling, which narrows the ground state's gap by 0.26 eV. Unless it is said below, a deep level stays put while those edges move, so its depth changes by that edge's shift.", "The level (+1/−1) takes more than one electron at once (negative U), and there the charge 0 lies 0.28 eV higher with its hole self-trapped (and its self-interaction taken out).", "At a charge of +1, it has 1 Te at 1.68 Å. At a charge of −1, it has 2 Mg at 1.90 Å, and 2 Mg atoms have moved 0.7 to 0.8 Å towards it.", "The following capture's numbers are only for information, and aren't settled, since one of its two states is never stable. At a charge of 0 the defect can capture an electron from the conduction-band bottom, which frees 1.33 eV. The atoms then move, by 5.6 amu^½ Å in mass-weighted distance, and give 0.97 eV to phonons, so the emission peaks at 0.37 eV. Of that relaxation, 0.10 eV is the correction for the cell's size, mostly for the ions' polarisation beyond it. The motion and its forces are only those within the cell. By the forces that set off that motion, the phonons' mean energy is 54 meV, and so the Huang–Rhys factor is 18. That makes the band 0.54 eV wide at half its height in the cold, and 0.61 eV at 300 K. The two states' parabolas cross 0.03 eV up, which is the classical barrier to capture without light. Any error in HSE06's gap passes into these energies. This capture is at the level (0/−1), 0.81 eV above the valence-band top and 1.33 eV below the conduction-band bottom. That isn't among the levels above, since the state at a charge of 0 misses being stable by 0.28 eV where it comes nearest. In that state the hole traps itself. 33% of its orbital is on one Te, with 32% on one H nearby. The Te's 2 bonds to Mg, of 2.77 Å, lengthen by 0.05 Å, and its 2 bonds to Cd, of 2.79 Å, lengthen by 0.06 Å. At one H, the angle between its two bonds opens from 118° to 148°. Of the atoms that hold it, one H and one Te close from 3.21 to 2.55 Å.", "With the Fermi level at the valence-band top, the formation energy is 2.40 eV at a charge of 0. By these runs that charge is never stable."]}, "run_times": {"this_property": ["Our DFT code, r²SCAN single point, 2 runs (12 atoms): 16 s (3×3×3 k-mesh) and 43 s (96 k-points) on 4 vCPUs (Intel Xeon 6975P-C).", "Our DFT code, r²SCAN single point with band energies, 3 runs (12 atoms): from 18 s (3×3×3 k-mesh, bands at 5 k-points) to 40 s (3×3×3 k-mesh, bands at 80 k-points) on 4 vCPUs, summing to 88 s.", "Our DFT code, HSE06 single point (12 atoms, 3×3×3 k-mesh): 2.4 min on 16 vCPUs (AMD EPYC).", "Our DFT code, r²SCAN DFPT Γ-point phonons, permittivity and Born charges with their ground state (12 atoms, 36 k-points, 180-point k-mesh for the density and further k-points of its own for the field's response): 11 s on one H100 GPU.", "pydefect, finite-size charge corrections, 15 runs: 2 to 4 s each on 4 vCPUs (AMD EPYC), summing to 40 s.", "Its runs, timed or not, include those on the perfect crystal, and any on an element, but not those behind its hull of competing phases."]}}